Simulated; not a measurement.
{"formula": "Ba2Ti4O9F2", "space_group": "C2/m", "property": "point defect", "of": {"defect": "interstitial H"}, "method": {"name": "HSE06 supercell at one k-point, with the atoms held where r²SCAN left them after a search in PBEsol, and corrected for its size", "program": "VASP 6.6.1, with our DFT code for the band gap and the permittivities, and pydefect 0.10.1 for the correction"}, "notes": ["Charges from +1 to −1 were calculated, in a supercell of 85 atoms whose images lie 10.4 Å apart. There, at one mean-value k-point, away from Γ, VASP relaxed eleven defect structures with PBEsol, and then, with r²SCAN, the best at each charge that the defect held. A relaxation stops, often at its first step in the second functional, once it is predicted to gain under 4 meV more in the first or 8 meV in the second, and that gain is counted. One that runs out of steps may have up to 50 meV left. The size correction (after Kumagai and Oba) uses a static permittivity of 23 to 61 by axis.", "Only its likeliest places were calculated, so a lower one may have been missed. Only the nearest neighbours are listed, so longer bonds may be left out.", "In such a compound of Ti, HSE06's gap may be too wide as well as too narrow, and the levels' depths err with it.", "The remaining notes are on the crystal's structure and ground state.", "The gap in r²SCAN is typically 20 to 30% too narrow, by our tests."], "caution": "Some of these results are doubtful; see the notes after them.", "values": {"host_band_gap_eV": 4.11, "stable_charges": [1, 0], "further_charges_may_be_stable": true, "transition_levels": [{"charges": "+1/0", "above_valence_band_eV": null, "below_conduction_band_eV": null}]}, "structure": {"cell": {"a": 14.779, "b": 3.906, "c": 10.372, "beta": 133.64}, "sites": [["Ba", "4i", 0.4267, 0, 0.1461], ["Ti", "4i", 0.1182, 0, 0.5467], ["Ti", "4i", 0.1665, 0, 0.2333], ["O", "2a", 0, 0, 0], ["O", "4i", 0.0618, 0, 0.6602], ["O", "4i", 0.1194, 0, 0.35], ["O", "4i", 0.3045, 0, 0.7565], ["O", "4i", 0.3536, 0, 0.4359], ["F", "4i", 0.2154, 0, 0.0759]], "relaxed_in": "r²SCAN", "starting_structure": "a guess, made by putting other elements into another crystal's structure, and relaxing or resizing it with learned potentials"}, "ground_state": {"method": "r²SCAN", "program": "our DFT code", "energy_above_hull_meV_per_atom": 2, "magnetic_order": "none"}, "notes_on_the_results": {"notes": ["VASP then ran HSE06 on three of the defect's structures and on the perfect cell, with the atoms held. Those are the states that were stable in r²SCAN or might become so, and the hybrid hasn't tested any other charge. The valence-band top is the perfect cell's highest level, moved by r²SCAN's step from its k-point to the true top, and the gap of 4.1 eV is HSE06's by our DFT code.", "As the Fermi level rises through the gap, the defect's charge goes from +1 to 0. (+1/0) isn't settled: at a charge of 0, the study in r²SCAN, with self-interaction taken out, traps its electron, and the hybrid binds it less than that study does, and by under 0.6 eV if at all, on a structure from that study. It isn't known whether the defect can turn negative.", "Counting from the valence-band top, the study from r²SCAN's energies, in the same gap, has (+1/0) at 3.78 eV. That study's energy at a charge of 0 isn't plain r²SCAN's, whose self-interaction tends to spread a carrier. The trapped electron's energy is taken from its orbital, as calculated in the same structure without that carrier. Not all of that study's levels are settled.", "At a charge of +1, it has 1 O at 0.99 Å.", "With self-interaction taken out, the study in r²SCAN traps an electron 0.34 eV from the conduction-band bottom, at a charge of 0. Methods can differ by half an eV or more on such a carrier, even on one structure.", "These further numbers aren't settled. A state at a charge of 0 isn't counted, since a carrier is bound less than in r²SCAN with its self-interaction taken out. If it is counted, then by HSE06's own states, at +1, 0 and −1, (+1/0) lies 0.25 eV below the conduction-band bottom.", "No starting structure put a second electron into the first one's distortion, so a state with two may lie lower than any here, which would deepen its level or add one."], "on_the_method": {"known_error": "This sort of defect wasn't checked systematically, but donors' levels deeper than 0.1 eV were 0.3 eV from measured ones on average, and anion vacancies' 0.5 eV."}}, "run_times": {"this_property": ["Our DFT code, r²SCAN single point (17 atoms, 48 k-points): 12 s on 4 vCPUs (Intel Xeon).", "Our DFT code, HSE06 single point with band energies (17 atoms, 60 k-points, bands at 6 k-points): 3.1 min on 16 vCPUs (Intel Xeon).", "Our DFT code, r²SCAN single point with band energies (17 atoms, 81 k-points, bands at 4 k-points): 19 s on 4 vCPUs (AMD EPYC).", "Our DFT code, r²SCAN DFPT Γ-point phonons, permittivity and Born charges with their ground state (17 atoms, 48 k-points, further k-points of its own for the field's response): 38 s on 16 vCPUs (Intel Xeon).", "pydefect, finite-size charge corrections, 16 runs: 2 to 7 s each on 4 vCPUs, summing to 49 s.", "Its runs, timed or not, include those on the perfect crystal, and the semilocal search for the defect's structures."]}}